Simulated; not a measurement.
{"formula": "Hg(OH)F", "space_group": "P2_12_12_1", "property": "electric field gradients and quadrupole couplings", "method": {"name": "r²SCAN", "program": "dft", "known_error": "These runs use's own PAW data, which differ from the ground state's."}, "notes": ["The gradients are for atoms at rest. Vzz is the tensor's principal value of largest size. A coupling is the size of eQVzz/h, for the isotope's tabulated quadrupole moment Q (Stone, IAEA, INDC(NDS)-0833, 2021).", "Spin–orbit coupling is left out, which can move the gradients at and beside Hg. In our tests it moved some heavy elements' by next to nothing, and Bi's in Bi₂Se₃ by over half.", "We haven't compared a gradient at Hg with measurement, so the known error doesn't cover it.", "Our tests had no ²H. Where water or a CH₃, NH₃ or NH₄ group turns, a measured coupling is an average, and can be far smaller.", "The remaining notes are on the crystal's structure and ground state.", "The gap in r²SCAN is typically 20 to 30% too narrow, by our tests."], "values": {"sites": {"Hg": {"Vzz_1e21_V_per_m2": -42.2, "asymmetry": 0.2, "Vzz_axis": "towards a neighbouring O", "isotope": "201Hg", "quadrupole_coupling_size_MHz": 394, "highest_NQR_line_MHz": 199}, "O": {"Vzz_1e21_V_per_m2": -7.57, "asymmetry": 0.11, "isotope": "17O", "quadrupole_coupling_size_MHz": 4.69, "highest_NQR_line_MHz": 1.4}, "H": {"Vzz_1e21_V_per_m2": 2.2, "asymmetry": 0.07, "isotope": "2H", "quadrupole_coupling_size_MHz": 0.152, "highest_NQR_line_MHz": 0.117}, "F": {"Vzz_1e21_V_per_m2": 1.99, "asymmetry": 0.75}}}, "structure": {"cell": {"a": 4.945, "b": 5.969, "c": 6.921}, "sites": [["Hg", "4a", 0.2463, 0.0039, 0.1386], ["O", "4a", 0.0361, 0.9023, 0.3891], ["H", "4a", 0.1397, 0.4893, 0.1081], ["F", "4a", 0.0957, 0.392, 0.6109]], "relaxed_in": "r²SCAN", "starting_structure": "a measured one from the Crystallography Open Database"}, "ground_state": {"method": "r²SCAN", "program": "dft", "energy_above_hull_meV_per_atom": 0, "magnetic_order": "none"}, "run_times": {"this_property": ["r²SCAN single point with electric field gradients (16 atoms, 180 k-points): 23 s on 4 vCPUs (Intel Xeon)."]}}